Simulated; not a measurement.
{"formula": "V3Se2S2", "space_group": "C2/m", "property": "magnetic moments under pressure", "method": {"name": "r²SCAN, from cells of slightly less and more volume with the shape and atoms relaxed, at 0 K", "program": "dft", "known_error": "In our tests of r²SCAN on three strongly magnetic metals, the net moment's fall with pressure was within 12% of the measured one in two of them, but three times too small in YFe₂, and in 29 crystals whose d ln m/d ln V was 1 or more, another meta-GGA found no magnetic order in half, and typically differed by a factor of two in the rest."}, "notes": ["r²SCAN can give V, Cr or Mn moments that are too large, or that the real metal lacks, and may then make it far too soft. In one test, on ten metals in which a third or more of the atoms were of those elements and had at least 1 μB, three bulk moduli were 24 to 43% below the measured ones, and the rest within 18%.", "The remaining notes are on the crystal's structure and ground state.", "r²SCAN can give a metal moments that are too large, or that the real one lacks, and can choose the wrong order.", "r²SCAN's large moments on V made several metals' volumes over 5% too large in our tests."], "caution": "The crystal's structure or ground state is in some doubt; see the notes after the results.", "structure": {"cell": {"a": 13.225, "b": 3.537, "c": 6.189, "beta": 118.33}, "sites": [["V", "2a", 0, 0, 0], ["V", "4i", 0.26, 0, 0.3044], ["Se", "4i", 0.3663, 0, 0.0339], ["S", "4i", 0.1204, 0, 0.4414]], "relaxed_in": "r²SCAN", "starting_structure": "a calculated one from the Alexandria database"}, "values": {"log_moment_slope_with_log_volume": 0.63, "hydrostatic_bulk_modulus_GPa": 73.8}, "ground_state": {"method": "r²SCAN", "program": "dft", "energy_above_hull_meV_per_atom": 0, "magnetic_order": "antiferromagnetic"}, "notes_on_the_results": {"notes": ["With 2% less and more volume (steps of 0.02 in ln V), and the shape and atoms relaxed, in the same magnetic order, the pressure changes by +1.54 and −1.41 GPa, which is a bulk modulus of 73.8 GPa. Each 1% of volume changes a by 0.37%, b by 0.36% and c by 0.35%, and the angles too.", "The integral of the spin density's size, which is 0.99 μB per atom, changes by −1.30% when squeezed and by +1.22% when stretched, so d ln m/d ln V is 0.63.", "The remaining notes are on the crystal's structure and ground state.", "In its magnetic order, a distortion strains the crystal by up to 0.9% and shifts atoms by up to 0.03 Å, which is averaged out in the structure that is given.", "The ground state's bands, in r²SCAN, touch or overlap only slightly, and that functional can close a real gap."]}, "run_times": {"this_property": ["r²SCAN relaxation in a fixed cell, 9 runs (14 atoms, 384 k-points, spin-polarised): from 42 s (1 step) to 1.7 min (5 steps) on 16 vCPUs (AMD EPYC), summing to 11 min."]}}